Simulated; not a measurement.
{"formula": "Ca2Au2Sn", "space_group": "P4/mbm", "property": "optical response and colour of a metal", "method": {"name": "r²SCAN", "program": "dft", "known_error": "In our tests on 21 metals, its reflectance near 633 nm missed the measured one by 4 percentage points in the median, but by 19 to 28 in copper, TiN and AuAl₂, and in an earlier test by 38 in VN."}, "notes": ["The spectrum is that of independent particles, without local fields or spin–orbit coupling. The free electrons' damping isn't calculated, but taken as 0.1 eV. The transitions between bands are smeared by 0.1 eV, and their lifetimes, which would smooth peaks and dips, are left out.", "A reflectance is a flat surface's at normal incidence, and the colour is that of its mirror reflection in daylight. They and ε are means over polarisations. The film is free-standing and has that mean ε, and the sunlight is AM1.5G. The sphere is far smaller than the wavelength, and a value for a range is a mean over photon energy.", "r²SCAN puts the filled d bands of Au too high, so any transitions from them begin too low, in a true metal by some tenths of an eV.", "The lowest plasmon is taken as the first energy at which ε₁ rises through zero with an ε₂ under 2, or under 5 if that zero is sharp. The strongest peak of energy loss can lie far higher. Over 8 eV ε₁ often grazes zero, so the plasmon can be many eV wide, and another zero could have counted. Its energy hasn't been tested against measurement."], "structure": {"cell": {"a": 7.864, "c": 3.913}, "sites": [["Ca", "4g", 0.1743, 0.6743, 0], ["Au", "4h", 0.3741, 0.8741, 0.5], ["Sn", "2b", 0, 0, 0.5]], "relaxed_in": "r²SCAN", "starting_structure": "a calculated one from the Alexandria database"}, "values": {"unscreened_plasma_energy_of_free_electrons_eV": 4.83, "least_unscreened_plasma_energy_over_polarisations_eV": 4.22, "polarisation_of_plasmon_and_onset": "along c", "lowest_plasmon_eV": 10.9, "interband_onset_eV": null, "reflectance_percent": {"450 nm": 53, "550 nm": 59, "633 nm": 64, "650 nm": 65}, "permittivity_at_633_nm": {"ε1": -6.1, "ε2": 16}, "interband_ε2": {"0.5 eV": 83, "0.75 eV": 53, "1 eV": 25, "1.25 eV": 16, "1.5 eV": 18, "2 eV": 16, "3 eV": 6.5, "5 eV": 4.6}, "plasmonic_quality_−ε1/ε2_at_633_nm": 0.39, "colour_CIELAB": {"L*": 81, "a*": 4, "b*": 6, "C*": 7}, "sunlight_absorbed_by_an_opaque_piece_percent": 34, "daylight_through_a_10_nm_film_percent": 30, "width_of_hyperbolic_range_eV": 0.0, "absorption_of_a_small_sphere_in_water_um2_per_um3": {"400 to 700 nm": 25, "700 to 1350 nm": 4.9}, "mean_interband_ε2_from_800_to_2500_nm": 35}, "ground_state": {"method": "r²SCAN", "program": "dft", "energy_above_hull_meV_per_atom": 46, "magnetic_order": "none"}, "notes_on_the_results": {"notes": ["The free electrons' plasma energy is 4.83 eV (4.2 across c and 5.9 along c). The plasmon is given for light polarised along c, where the crystal conducts best. That polarisation's ε₁ first rises through zero at 2.54 eV, but with an ε₂ of 3.6 that is too damped to count as a plasmon. With such a loss a zero counts only if its width is under a fifth of its energy, and this one's width is 1.05 eV. The lowest zero that is sharp, or has little loss, is the plasmon at 10.90 eV.", "Up to 8 eV, the mean ε₂ of the transitions between bands has a local peak of 85 at 0.5 eV. For light polarised along c, the ε₂ of the transitions between bands is already over 1 at 0.3 eV, the lowest energy that is looked at, so no onset is given. A clear window, in which it stays under 1 just above the plasmon, is looked for only where the plasmon lies under 5 eV.", "At 633 nm, depending on the polarisation, it reflects 61% across c and 71% along c, a contrast of 10 points.", "Between 0.5 and 5 eV, a small sphere of it in water absorbs with its most prominent peak at 2.22 eV, where its cross-section for each volume is 32 μm² per μm³ and ε is −3.0 + 3.2i for the polarisation that absorbs most. By 5 eV that cross-section has risen further, to 99. The sphere's plasmon needs ε₁ near −3.5 and a small ε₂.", "From 2.54 eV to 4.57 eV, ε₁ is negative for one polarisation and positive for another, and that is the widest of several such stretches. But to count as hyperbolic it has to be larger in size than ε₂ in both, and no such range is 0.05 eV wide. Within that stretch it comes nearest at 3.08 eV, where ε is −6.0 + 7.1i across c and 3.1 + 5.7i along c."]}, "run_times": {"this_property": ["r²SCAN single point with independent-particle optics (10 atoms, 252 k-points, 63-point k-mesh for the optics, 162 bands, k·p interpolation between the k-points): 2.5 min on 4 vCPUs (Intel Xeon)."]}}